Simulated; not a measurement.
{"material": "amorphous In₁₄Te₈₆", "family": "selector and phase-change alloys", "design": {"base": "Te", "second": "In", "second_percent": 14, "third": null, "third_percent": 0, "fourth": null, "fourth_percent": 0}, "nominal_atomic_percent": {"In": 14.0, "Te": 86.0}, "method": "One cell of this glass, which learned potentials quenched from the melt and DFT then relaxed. One cell's values scatter about the glass's. The melts were cooled under a load, which was chosen to bring six trial glasses near their measured densities. So fast a quench leaves more disorder than a real glass has, and the composition may really crystallise or unmix. VASP then calculated the cells in r²SCAN+rVV10 at one k-point, without spin. A cell counts as relaxed if no force is over 0.15 eV/Å. A learned potential proposes how the ions follow a strain or a field, and directions in which it slides are pinned. That can leave one cell's modulus a fifth too high. The moduli are Voigt's averages, an upper bound. Neighbours are counted within 0.4 Å of the sum of their covalent radii but not across four-membered rings, and their means are over the atoms. The mean bond length averages each kind of bond's median. The formation energy is from the elements' crystals and molecules, whose runs had their own cutoff and k-meshes, with no correction. The electrons' responses are plain r²SCAN's. The spectrum is of independent electrons on a finer mesh, with the empty bands raised by HSE06's shift. Tauc's line is fitted where α is 100,000 to 400,000 per cm. The index is at 1550 nm, from that spectrum alone. The index leaves out the defects' absorption, below the Tauc gap or under 0.25 eV in r²SCAN. A nearly gapless cell's index can be a fifth from the others'.", "check_against_measurements": {"summary": "Against measurements on chalcogenide films and glasses, this method's mean error, and its root-mean-square error in a change, were: density 3% low and 4% (32 cases, and 1 with no value); Young's modulus 14% low and 20% (32 cases); index 7% high and 11% (18 cases); dielectric constant κ 4% high and 24% (8 cases, and 2 with no value); Tauc gap 22% low and 29% (27 cases). Over amorphous materials of all sorts, they were 1% high and 2% for 50 bond lengths, and 1% high and 13% for 53 coordination numbers. Between like materials the Tauc gap did no better than predicting no change. There were too few cases to judge dielectric constant κ. No formation energy or thermal conductivity was compared.", "properties": {"density": {"bar": "met", "least_change_taken_as_resolved": "10%"}, "Young's modulus": {"bar": "missed, with an error in a change of 20%, against a bar of 13% and 44% for predicting no change", "least_change_taken_as_resolved": "22%"}, "refractive index": {"bar": "missed, with an error in a change of 11%, against a bar of 3.5% and 22% for predicting no change", "least_change_taken_as_resolved": "13%"}, "mean bond length": {"bar": "missed, with an error in a change of 2.7% among films, against a bar of 2% and 22% for predicting no change", "least_change_taken_as_resolved": "4%"}, "mean coordination number": {"bar": "missed, with an error in a change of 13% (15% among films), against a bar of 10% and 69% for predicting no change", "least_change_taken_as_resolved": "17%"}}, "failed": {"Tauc gap, between like materials": "an error in a change of 29%, against a bar of 9% and 24% for predicting no change"}}, "atoms_in_the_cell": {"In": 14, "Te": 86}, "density_g_per_cm3": 5.896, "youngs_modulus_gpa": 19.515, "mean_coordination": 2.8, "mean_bond_length_angstrom": 2.882, "formation_energy_ev_per_atom": -0.027, "bulk_modulus_gpa": 18.26, "shear_modulus_gpa": 7.382, "failures": [], "structure_from_the_learned_potential": {"cubic_cell_side_angstrom": 15.095, "positions_angstrom": {"In": [[1.581, 0.579, 0.936], [10.026, 12.93, 8.376], [3.306, 9.246, 1.059], [14.344, 7.513, 14.489], [8.909, 10.991, 1.71], [14.691, 8.529, 10.3], [6.282, 5.016, 4.54], [14.67, 3.306, 6.468], [3.083, 2.131, 4.377], [11.423, 6.889, 11.545], [1.094, 5.837, 2.948], [2.799, 10.216, 8.764], [12.384, 8.972, 7.363], [8.872, 4.006, 0.051]], "Te": [[10.962, 3.977, 13.089], [4.265, 6.278, 2.97], [8.197, 10.56, 10.541], [10.707, 13.047, 11.227], [1.869, 4.535, 5.453], [3.15, 0.587, 6.929], [8.388, 0.062, 1.815], [13.729, 10.161, 13.905], [14.055, 4.068, 1.995], [4.331, 13.301, 10.387], [5.194, 11.57, 8.279], [12.569, 13.31, 7.168], [6.12, 8.973, 7.056], [1.458, 3.457, 9.963], [11.057, 12.891, 0.836], [6.168, 2.018, 1.822], [1.348, 10.503, 11.157], [7.12, 8.705, 1.922], [12.364, 5.885, 0.524], [4.34, 3.05, 8.295], [12.903, 2.243, 9.5], [7.109, 8.055, 10.81], [6.549, 12.883, 1.379], [1.404, 3.091, 14.664], [8.788, 3.723, 11.298], [10.915, 6.659, 6.523], [3.63, 7.777, 7.492], [7.879, 6.422, 14.0], [5.132, 5.248, 11.101], [3.603, 14.797, 2.884], [2.214, 9.051, 5.136], [9.67, 0.756, 11.048], [0.932, 11.114, 6.784], [3.597, 3.61, 1.818], [12.027, 14.238, 3.058], [8.672, 11.956, 4.684], [9.84, 3.486, 4.076], [6.068, 12.763, 4.243], [2.486, 13.268, 5.016], [10.408, 7.864, 14.042], [12.717, 5.354, 4.286], [9.093, 8.122, 5.013], [10.893, 2.032, 7.615], [13.724, 4.958, 8.541], [6.868, 2.405, 13.769], [14.528, 2.437, 12.739], [13.088, 10.871, 1.374], [14.945, 7.629, 7.655], [9.03, 10.285, 7.906], [2.44, 5.923, 11.163], [7.523, 13.056, 13.486], [1.867, 14.854, 12.289], [10.573, 2.272, 1.692], [6.099, 2.183, 4.667], [2.203, 11.799, 1.006], [14.253, 6.255, 11.936], [14.872, 13.858, 14.832], [7.127, 2.976, 7.936], [14.897, 13.62, 3.881], [4.721, 9.245, 3.634], [9.147, 0.308, 13.977], [14.332, 12.208, 9.074], [3.788, 14.458, 14.205], [0.635, 10.474, 2.907], [3.494, 1.77, 10.942], [9.815, 5.717, 9.585], [5.21, 4.81, 13.841], [14.243, 7.647, 3.894], [9.226, 10.689, 13.876], [6.837, 14.864, 10.57], [12.073, 10.975, 5.308], [7.782, 14.521, 7.76], [0.457, 1.038, 8.091], [8.446, 5.48, 2.682], [12.947, 0.643, 14.129], [1.844, 6.925, 0.31], [10.965, 9.087, 3.106], [12.018, 9.439, 10.198], [7.029, 5.686, 7.161], [5.661, 9.043, 14.619], [13.357, 13.772, 11.292], [9.624, 14.487, 5.424], [4.822, 11.504, 12.677], [0.151, 1.268, 3.522], [12.562, 1.774, 5.357], [4.514, 8.994, 11.449]]}}, "structure_relaxed_by_dft": {"cubic_cell_side_angstrom": 15.246, "positions_angstrom": {"In": [[1.462, 0.788, 1.103], [10.209, 13.191, 8.407], [3.474, 9.324, 0.956], [14.618, 7.572, 14.703], [9.079, 11.005, 1.648], [14.865, 8.53, 10.347], [6.199, 4.99, 4.824], [14.675, 3.316, 6.511], [2.979, 2.058, 4.481], [11.667, 6.858, 11.589], [1.237, 5.876, 3.045], [2.937, 10.282, 8.955], [12.66, 8.864, 7.326], [9.0, 4.152, 0.184]], "Te": [[11.155, 3.939, 13.447], [4.314, 6.379, 3.163], [7.981, 10.873, 10.408], [10.85, 13.266, 11.232], [1.841, 4.498, 5.613], [2.876, 0.291, 6.902], [8.477, 0.1, 1.853], [13.735, 10.123, 13.981], [14.311, 4.115, 1.977], [4.343, 13.53, 10.323], [5.308, 11.693, 8.371], [12.775, 13.265, 7.107], [6.223, 9.083, 6.982], [1.514, 3.706, 10.262], [11.214, 13.044, 0.726], [6.151, 2.12, 2.005], [1.312, 10.564, 11.253], [7.216, 8.747, 1.866], [12.567, 5.896, 0.49], [4.289, 2.877, 8.538], [13.057, 2.297, 9.677], [7.025, 8.241, 10.773], [6.756, 13.009, 1.206], [1.414, 3.186, 14.76], [8.858, 3.797, 11.703], [10.91, 6.711, 6.62], [3.766, 7.906, 7.542], [8.173, 6.629, 14.128], [5.411, 5.398, 11.344], [3.615, 14.954, 2.777], [2.253, 9.218, 5.223], [9.626, 0.994, 11.164], [1.148, 11.268, 6.896], [3.571, 3.636, 1.897], [12.101, 14.209, 3.104], [8.6, 11.915, 4.646], [9.907, 3.421, 4.315], [6.034, 12.761, 4.003], [2.484, 13.443, 4.923], [10.693, 7.893, 14.097], [13.014, 5.279, 4.268], [9.274, 8.097, 4.84], [10.953, 1.509, 8.004], [13.779, 4.965, 8.628], [6.842, 2.603, 14.139], [14.68, 2.592, 12.8], [13.176, 11.035, 1.274], [15.201, 7.584, 7.706], [9.214, 10.483, 8.005], [2.724, 6.131, 11.226], [7.875, 13.199, 13.572], [1.718, 15.164, 12.55], [10.635, 2.319, 1.886], [5.973, 2.159, 4.866], [2.131, 11.745, 1.032], [14.512, 6.34, 12.11], [15.173, 14.184, 14.743], [7.075, 2.942, 8.226], [14.921, 13.781, 3.678], [4.819, 9.305, 3.598], [9.203, 0.405, 14.243], [14.44, 12.19, 9.15], [4.007, 14.699, 14.0], [0.626, 10.565, 3.034], [3.582, 1.999, 11.152], [9.942, 5.548, 9.792], [5.255, 4.954, 14.106], [14.369, 7.659, 3.741], [9.422, 10.811, 13.933], [6.872, 15.166, 10.659], [12.215, 10.984, 5.426], [7.834, 14.653, 7.863], [0.233, 1.1, 8.266], [8.402, 5.419, 2.945], [13.119, 0.831, 14.282], [1.975, 6.971, 0.328], [11.175, 9.172, 2.929], [12.152, 9.36, 10.148], [6.955, 5.624, 7.445], [5.841, 9.269, 14.648], [13.481, 14.063, 11.02], [9.483, 14.438, 5.411], [4.7, 12.077, 12.772], [0.061, 1.325, 3.577], [12.44, 1.662, 5.603], [4.584, 9.239, 11.672]]}}, "run_times": ["melt and quench on a learned NEP in LAMMPS, and an anneal on PET-MAD-S 1.6, 6 runs (100 atoms): 842 to 1,007 s each on 4 vCPUs (AMD EPYC).", "r²SCAN+rVV10 relaxation in VASP, 6 runs (100 atoms): 989 to 2,012 s each on 16 vCPUs (AMD EPYC, Intel Xeon).", "a step, with no result, 4 runs: 118 to 11,101 s each on 16 vCPUs (AMD EPYC, Intel Xeon).", "r²SCAN+rVV10 elastic constants in VASP, 5 runs (100 atoms): 1,059 to 2,200 s each on 16 vCPUs (AMD EPYC, Intel Xeon).", "HSE06 levels in VASP, 4 runs (100 atoms): 170 to 276 s each on 16 vCPUs (AMD EPYC, Intel Xeon).", "r²SCAN optical spectrum in VASP, 4 runs (100 atoms): 748 to 951 s each on 16 vCPUs (AMD EPYC).", "r²SCAN+rVV10 elastic constants in VASP, with no result: 351 s on 16 vCPUs (AMD EPYC)."]}